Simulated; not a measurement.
{"formula": "Mg3Ga11", "space_group": "Immm", "property": "electric field gradients and quadrupole couplings", "method": {"name": "r²SCAN", "program": "dft", "known_error": "In our tests on 74 crystals, 83 quadrupole couplings of various elements lay typically 10% from the measured ones, and within 25% four times in five, though small ones can be far off."}, "notes": ["The gradients are for atoms at rest. Vzz is the tensor's principal value of largest size. A coupling is the size of eQVzz/h, for the isotope's tabulated quadrupole moment Q (Stone, IAEA, INDC(NDS)-0833, 2021). A site's number counts its element's sites in the structure's order."], "caution": "Some of these results are doubtful; see the notes after them.", "structure": {"cell": {"a": 4.031, "b": 10.782, "c": 11.869}, "sites": [["Mg", "2a", 0, 0, 0], ["Mg", "4i", 0, 0, 0.3062], ["Ga", "2d", 0.5, 0, 0.5], ["Ga", "4h", 0, 0.1886, 0.5], ["Ga", "8l", 0, 0.2812, 0.15], ["Ga", "8l", 0, 0.3816, 0.3497]], "relaxed_in": "r²SCAN", "starting_structure": "a calculated one from the Alexandria database"}, "values": {"sites": {"Mg1": {"Vzz_1e21_V_per_m2": 0.9, "asymmetry": 0.07, "isotope": "25Mg", "quadrupole_coupling_size_MHz": 4.33, "highest_NQR_line_MHz": 1.3}, "Mg2": {"Vzz_1e21_V_per_m2": 0.32, "asymmetry": 0.64, "isotope": "25Mg", "quadrupole_coupling_size_MHz": 1.54, "highest_NQR_line_MHz": 0.433}, "Ga1": {"Vzz_1e21_V_per_m2": 2.81, "asymmetry": 0.51, "Vzz_axis": "along b", "isotope": "69Ga", "quadrupole_coupling_size_MHz": 11.6, "highest_NQR_line_MHz": 6.06}, "Ga2": {"Vzz_1e21_V_per_m2": 2.4, "asymmetry": 0.07, "Vzz_axis": "along b", "isotope": "69Ga", "quadrupole_coupling_size_MHz": 9.94, "highest_NQR_line_MHz": 4.97}, "Ga3": {"Vzz_1e21_V_per_m2": 2.63, "asymmetry": 0.64, "Vzz_axis": "at 67° to its shortest bond (to Ga)", "isotope": "69Ga", "quadrupole_coupling_size_MHz": 10.9, "highest_NQR_line_MHz": 5.8}, "Ga4": {"Vzz_1e21_V_per_m2": -1.34, "asymmetry": 0.84, "Vzz_axis": "at 26° to its shortest bond (to Ga)", "isotope": "69Ga", "quadrupole_coupling_size_MHz": 5.53, "highest_NQR_line_MHz": 3.07}}}, "ground_state": {"method": "r²SCAN", "program": "dft", "energy_above_hull_meV_per_atom": 87, "magnetic_order": "none"}, "notes_on_the_results": {"notes": ["At Ga1, a coarser mesh of k-points changes the gradient by 14%.", "At Ga4, a coarser mesh of k-points changes the gradient by 22%.", "By Löwdin's projections, Ga1's p orbital along the axis of Vzz holds 0.57 electrons, and the two across it 0.76 each on average; Ga2's p orbital along the axis of Vzz holds 0.71 electrons, and the two across it 0.71 each on average; Ga3's p orbital along the axis of Vzz holds 0.64 electrons, and the two across it 0.71 each on average. These counts move charge from anions to cations, so they compare only between sites with like neighbours, and to about 0.03 electron. In our tests an imbalance of under 0.2 electron followed the gradient poorly.", "At Mg1 and Mg2, a coarser mesh of k-points may change the gradient by up to a quarter, or by 0.04 × 10²¹ V/m² where it is small.", "Where the asymmetry is near 1, Vzz's sign and axis say little.", "The remaining notes are on the crystal's structure and ground state.", "The crystal's relaxation moved far from the starting structure."]}, "run_times": {"this_property": ["r²SCAN single point with electric field gradients, 2 runs (14 atoms): 9 s (324 k-points) and 16 s (768 k-points) on 16 vCPUs (AMD EPYC).", "r²SCAN single point (14 atoms, 375 k-points): 16 s on 16 vCPUs (AMD EPYC).", "Together these used 11 vCPU-minutes."]}}